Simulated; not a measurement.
{"property": "core-level binding energies and their shifts (XPS)", "surface": "α-cristobalite SiO₂(101) with 4.9 single silanols per nm²", "species": "AcOH (acetic acid), adsorbed whole. No atom of it is within bonding distance of the surface. It donates 1 hydrogen bond and accepts 2 hydrogen bonds.", "structure_from": "r²SCAN+rVV10 in our DFT code relaxed it, after a search with a learned potential. It's the lowest structure found in which the adsorbate stays whole, and its reactions, which may lead lower, weren't searched for. In that functional it lies at -0.91 eV from the clean slab and the free adsorbate.", "series": ["Core levels after adsorption of the carboxylic acids, RCOOH, on α-cristobalite SiO₂(101) with 4.9 single silanols per nm², changing the group R", "Core levels after adsorption of AcOH on hydroxylated crystalline oxides, changing the oxide", "Core levels after adsorption of AcOH on hydroxylated SiO₂, changing its form and face", "Core levels after adsorption of AcOH on the metals, nitrides and oxides that meet in selective deposition, changing the surface", "Core levels after adsorption of AcOH on α-cristobalite SiO₂(101), changing how the surface is ended"], "slab": "The slab was cut from the bulk crystal, with two sheets of tetrahedra. Its lowest layers are held at the bulk's places, and their cut bonds are capped with H. Its top was annealed with the learned potential PET-MAD-S 1.6, and r²SCAN+rVV10 then chose among several forms. Here its cell has 66 O, 32 Si, 20 H and 2 C in all, on 1.63 nm², which makes 0.61 of the added species per nm².", "definition": "A binding energy is the energy that takes one electron out of that atom's core shell, with the other electrons relaxed and the nuclei held, as in the main line of an X-ray photoelectron spectrum (XPS). It counts from the clean face's vacuum level, with the substrate's own lines held where they are on the clean face, as spectra are aligned in practice. A measured spectrum counts from the sample's Fermi level, and so lies several eV lower, so it's the distances between the lines here, the substrate's included, that compare with one. A shift is this line less the other, so that a positive one is a higher binding energy. Its initial-state part is the change in the depth of the shell's Kohn–Sham level without a hole, and its final-state part is the rest, which is negative where the hole is better screened. Satellites, multiplets and vibrations are left out.", "method": "Plane-wave PAW DFT in VASP 6.6.1, in r²SCAN, HSE06 and PBEsol, all on that one structure, with a cutoff of 450 eV, real-space projectors, Gaussian smearing of 0.05 eV, the Γ point, and the Coulomb kernel cut off across the vacuum. The PAW files are O, Si_GW, H and C. Each energy is the difference of two self-consistent total energies, with and without the hole (ΔSCF). The hole is spherical and has no spin, and the rest of the core is frozen. The runs have no spin. The electron leaves the slab. Our own classical correction turns the thin slab, with a hole in every cell, into a thick solid with one hole. It treats the hole as a charge in a layered dielectric (after Komsa and Pasquarello, Phys. Rev. Lett. 110, 095505, 2013), whose permittivity is the slab's own answer to a field in r²SCAN. With a hole the bands' fillings are held, with few or no empty bands, so VASP's warnings of too few bands and of their order are expected. The energy is minimised until a step gains under 3 meV, or for at most 16 steps (twice, if those still gain over 30), in PBEsol from the ground state's orbitals, and then in each other functional from the last one's. That aims at the state which grows out of the ground state, though where the hole pulls an empty level down, electrons can drift into it. Charges are Bader's, from critic2, and count the hole's own. They're only a rough guide to a shift, since a hole makes its atom's basin swell, and the border between two atoms of one element moves easily. So a species' gain of Bader electrons overstates what the hole draws from the slab, most of all where its atom is bonded to the surface. A bond here is a distance within about 0.4 Å of the sum of two covalent radii.", "scale": "The calculation gives only differences, so each functional is made to match one measured line of each element, which no shift depends on: O 1s at 539.9 eV in H2O gas (as given by Ozaki et al., 2016); C 1s at 290.84 eV in CH4 gas (as given by Wang and Chong, 2025); Si 2p3/2 at 107.1 eV in SiH4 gas (our estimate from the 107.3 eV that Ozaki et al., 2016 give for Si 2p, which we take for the doublet's centre).", "known_errors": "Our lab check was on OH, water and small molecules on oxides, half of them on TiO₂. r²SCAN missed 14 measured shifts between two lines of one element in one sample by 0.30 eV on average, or 11% of their mean size (HSE06 by 0.31 eV and PBEsol by 0.29 eV), and by 1.1 at most, and had the right sign in 14 of the 14 of 0.2 eV or more. It missed 4 distances between lines of unlike elements by 0.34 eV on average, or 0.16% (HSE06 by 0.26 eV and PBEsol by 0.53 eV), and by 0.5 at most. That met our own marks. It had no case like this one, with such a species on this sort of substrate, so these values' errors may be larger. On the molecules by which we chose the PAW files, r²SCAN's shifts differed on average from those of all-electron PySCF, whose whole core relaxes, by 0.03 eV for O (2%; 8 molecules; 0.05 eV in the final-state part alone), 0.05 eV for C (1%; 10 molecules; 0.03 eV in the final-state part alone) and 0.18 eV for Si (7%; 6 molecules; 0.11 eV in the final-state part alone). In tests on a few insulators and semiconductors, a line moved by 0.03 eV on average and 0.16 at most with the holes twice as far apart, at the same coverage (21 holes, in PBEsol); by 0.03 eV on average and 0.10 at most with a thicker slab (9 holes, in PBEsol); by 0.01 eV on average and 0.08 at most with a finer k-mesh (15 holes, in PBEsol); by 0.03 eV on average and 0.13 at most with a cutoff of 600 eV and exact projectors (9 holes, in r²SCAN). Between our thin slabs of one compound, the distance of the substrate's own lines from each other varies by up to about 0.4 eV (0.7 in SrTiO₃). No shift of a surface species from a free molecule was checked against measurements, and such a one also has the error of the face's vacuum level. The lines are for this coverage, and include the field of the species in the other cells. In three PBEsol tests outside metals, a quarter of the coverage moved a line by 0.14 to 0.37 eV, or 14 to 27% of the species' change to the vacuum level. A line also depends on its structure: bonds 0.02 Å shorter moved one molecule's Hf 4f by 0.22 eV.", "substrate": {"about": "Its own lines are of a hole on one atom near the clean slab's middle, which is only 4 Å under its outermost atoms, moved by their initial-state shifts to the mean of that element's atoms there.", "binding_energy_eV": {"Si 2p3/2": {"r²SCAN": 108.64, "HSE06": 108.69, "PBEsol": 108.4}, "O 1s": {"r²SCAN": 537.97, "HSE06": 537.95, "PBEsol": 537.94}}, "electronic_permittivity_in_the_slab's_middle_in_r²SCAN": 2.2, "change_of_the_vacuum_level_from_the_clean_face's_in_r²SCAN_eV": -0.31}, "lines": [{"line": "O 1s", "atom": "O1", "which_is": "O in AcOH (which has no bond to the surface), bonded to C", "atoms_like_it_with_itself": 1, "bond_lengths_ang": {"C": [1.23]}, "hydrogen_bonds": ["accepted from O, 1.91 Å from the H", "accepted from O, 1.66 Å from the H"], "height_over_the_clean_face's_outermost_heavy_atom_ang": 1.2, "binding_energy_eV": {"r²SCAN": 538.3, "HSE06": 538.28, "PBEsol": 538.35}, "shifts": [{"from": "the substrate's own line", "eV": {"r²SCAN": 0.33, "HSE06": 0.33, "PBEsol": 0.41}, "initial-state_part_in_r²SCAN_eV": 0.21, "final-state_part_in_r²SCAN_eV": 0.12}, {"from": "free AcOH's O bonded to C", "eV": {"r²SCAN": 0.11, "HSE06": 0.09, "PBEsol": 0.09}, "initial-state_part_in_r²SCAN_eV": 1.11, "final-state_part_in_r²SCAN_eV": -1.0}], "in_r²SCAN": {"bader_charge_without_and_with_the_hole_e": [-1.24, -0.7], "species'_gain_of_bader_electrons_with_the_hole": 0.1, "correction_for_the_hole's_images_already_included_eV": 2.22}}, {"line": "C 1s", "atom": "C2", "which_is": "C in AcOH (which has no bond to the surface), bonded to 2 O and C", "atoms_like_it_with_itself": 1, "bond_lengths_ang": {"O": [1.23, 1.31], "C": [1.49]}, "height_over_the_clean_face's_outermost_heavy_atom_ang": 1.8, "doubt": "Its energy was slow to settle, probably as electrons drifted into a level that the hole pulls down. So every functional's value may include some or all of that transfer, and a measured line may be split, or lie higher. ", "binding_energy_eV": {"r²SCAN": 295.33, "HSE06": 295.58, "PBEsol": 295.18}, "shifts": [{"from": "free AcOH's C bonded to 2 O and C", "eV": {"r²SCAN": 0.07, "HSE06": 0.11, "PBEsol": 0.01}, "initial-state_part_in_r²SCAN_eV": 1.04, "final-state_part_in_r²SCAN_eV": -0.97}], "in_r²SCAN": {"bader_charge_without_and_with_the_hole_e": [1.61, 0.5], "species'_gain_of_bader_electrons_with_the_hole": 0.11, "correction_for_the_hole's_images_already_included_eV": 2.25}}, {"line": "O 1s", "atom": "O3", "which_is": "O in AcOH (which has no bond to the surface), bonded to H and C", "atoms_like_it_with_itself": 1, "bond_lengths_ang": {"H": [0.99], "C": [1.31]}, "hydrogen_bonds": ["donated to O, 1.69 Å from the H"], "height_over_the_clean_face's_outermost_heavy_atom_ang": 2.0, "binding_energy_eV": {"r²SCAN": 539.68, "HSE06": 539.69, "PBEsol": 539.64}, "shifts": [{"from": "the substrate's own line", "eV": {"r²SCAN": 1.71, "HSE06": 1.74, "PBEsol": 1.7}, "initial-state_part_in_r²SCAN_eV": 1.23, "final-state_part_in_r²SCAN_eV": 0.48}, {"from": "free AcOH's O bonded to H and C", "eV": {"r²SCAN": -0.46, "HSE06": -0.45, "PBEsol": -0.5}, "initial-state_part_in_r²SCAN_eV": 0.53, "final-state_part_in_r²SCAN_eV": -0.99}], "in_r²SCAN": {"bader_charge_without_and_with_the_hole_e": [-1.25, -0.73], "species'_gain_of_bader_electrons_with_the_hole": 0.1, "correction_for_the_hole's_images_already_included_eV": 2.25}}, {"line": "C 1s", "atom": "C4", "which_is": "C in AcOH (which has no bond to the surface), bonded to 3 H and C", "atoms_like_it_with_itself": 1, "bond_lengths_ang": {"H": [1.09, 1.09, 1.09], "C": [1.49]}, "height_over_the_clean_face's_outermost_heavy_atom_ang": 2.4, "binding_energy_eV": {"r²SCAN": 291.46, "HSE06": 291.5, "PBEsol": 291.4}, "shifts": [{"from": "free AcOH's C bonded to 3 H and C", "eV": {"r²SCAN": -0.12, "HSE06": -0.11, "PBEsol": -0.16}, "initial-state_part_in_r²SCAN_eV": 0.55, "final-state_part_in_r²SCAN_eV": -0.67}], "in_r²SCAN": {"bader_charge_without_and_with_the_hole_e": [0.02, -1.12], "species'_gain_of_bader_electrons_with_the_hole": 0.06, "correction_for_the_hole's_images_already_included_eV": 2.31}}], "agreement_of_the_functionals": {"shifts_whose_sign_they_agree_on": 4, "shifts_whose_sign_they_disagree_on": 0, "other_shifts_within_0.1_eV_of_zero_in_one_or_more": 2, "their_mean_span": "0.06 eV, or 12% of the shifts' mean size"}, "clean_face's_top_atoms'_binding_energies_in_r²SCAN_eV": ["O bonded to H and Si, 0.3 Å deep: 538.52", "O bonded to 2 Si, 1.3 Å deep: 538.13", "O bonded to 2 Si, 1.9 Å deep: 538.04", "O bonded to 2 Si, 2.9 Å deep: 537.98"], "structure": {"about": "In Å, with z along the outward normal. The atoms with lines are numbered, and the rest of the species and the slab's nearest atoms follow.", "cell_ang": [[12.857, 0.0, 0.0], [-2.052, 12.692, 0.0], [0.0, 0.0, 22.0]], "atoms": ["O1 0.00 0.00 0.00", "C2 0.90 0.54 0.64", "O3 2.08 -0.01 0.81", "C4 0.76 1.89 1.26", "H -0.28 2.09 1.52", "H 1.06 2.63 0.51", "H 1.42 2.00 2.12", "H 2.15 -0.81 0.23", "H -1.14 1.02 -0.64", "O 2.37 -1.75 -1.16", "H -0.72 -1.47 -0.99", "H 2.31 -2.72 -1.18", "O -1.72 1.68 -1.09", "O -1.41 -2.02 -1.38", "Si 2.52 -0.97 -2.60", "O 1.19 -0.11 -2.89", "O 0.01 3.26 -2.44", "O 3.77 0.04 -2.49"]}, "run_times": ["the ground state of a slab in VASP, in PBEsol and then r²SCAN and then HSE06, with its answer to a field (120 atoms): 841 s on 16 vCPUs (AMD EPYC).", "a core hole of a slab in VASP, in PBEsol and then r²SCAN and then HSE06, 4 runs (120 atoms): 652 to 1,013 s each on 16 vCPUs (AMD EPYC, Intel Xeon)."]}